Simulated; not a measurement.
{"formula": "Y2AgSn", "space_group": "P2_1/m", "property": "Bader charges", "method": {"name": "r²SCAN, with Bader's analysis of the density", "program": "our DFT code", "known_error": "In our tests on over 100 crystals, our DFT code's and VASP's mean charges of an element differed by 0.01 e in the median, and by about 0.3 e at most, in perchlorates, where our DFT code's match a calculation with all the electrons."}, "notes": ["A Bader charge is not an oxidation state: in a salt it's usually smaller, and in an alloy it also counts how the atoms share the space.", "Our own script averages the atoms' charges, and gives any maximum of the density on a bond between two like atoms of a non-metal or metalloid to those atoms.", "Electrons between the atoms, as in an electride, count as an atom's unless the density has a maximum there.", "The values leave out spin–orbit coupling.", "The remaining notes are on the crystal's structure and ground state.", "r²SCAN can give a metal moments that are too large, or that the real one lacks, and can choose the wrong order."], "structure": {"cell": {"a": 6.19, "b": 4.539, "c": 7.923, "beta": 108.99}, "sites": [["Y", "2e", 0.2037, 0.25, 0.4352], ["Y", "2e", 0.2014, 0.25, 0.914], ["Ag", "2e", 0.6539, 0.25, 0.2869], ["Sn", "2e", 0.6595, 0.25, 0.7917]], "relaxed_in": "r²SCAN", "starting_structure": "a calculated one from the Alexandria database"}, "values": {"mean_charges_e": {"Y": 1.57, "Ag": -1.4, "Sn": -1.74}, "mean_basin_volumes_Å3": {"Y": 18.4, "Ag": 30.5, "Sn": 37.9}}, "ground_state": {"method": "r²SCAN", "program": "our DFT code", "energy_above_hull_meV_per_atom": 49, "magnetic_order": "ferromagnetic"}, "run_times": {"this_property": ["Our DFT code, r²SCAN single point with Bader charges (8 atoms, 480 k-points, spin-polarised): 64 s on 16 vCPUs (Intel Xeon)."]}}